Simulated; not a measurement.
{"series": "Guests making the same hops into vacancies of amorphous Ru₅₀Ta₅₀, in which only the guest changes", "guest": "Mo", "host": "amorphous Ru₅₀Ta₅₀", "what": "One Mo atom on a site of Ru or Ta, hopping into a vacancy of that site's element beside it. A real glass needn't diffuse by vacancies, which can close up, above all when it's warm.", "method": "Plane-wave PAW DFT in our DFT code, in neutral cells at the host's own lattice, with a Gaussian smearing of 0.1 eV and no vibrational terms. r²SCAN relaxed the atoms to about 0.025 eV/Å, and ran climbing-image elastic bands to 0.06, at the one k-point (¼, ¼, ¼) and without the program's default test that a top has only one unstable direction. Its energies are single points with a search for lower electronic states, on a shifted 2×2×2 mesh, with a smooth cutoff centred on 510 eV, and are extrapolated to no smearing. PBEsol and RPBE have the same structures, scaled to the host's volume in that functional, with no relaxation or search of their own, so a very low barrier can come out negative. They start from r²SCAN's state, or for a foreign guest from V to Ni afresh, with a moment on it.", "search": "The learned potential PET-MAD-S 1.6 tried 24 random vacancies, each with up to three of its nearest like atoms. 15 stayed open at both ends of a hop with a barrier, and each took its easiest such hop. r²SCAN ran 12 of them for the host's own atom, and these are among those that it confirmed. So they aren't a fair sample of all its sites, and probably favour that atom over a guest. A guest starts from that atom's band. The potential also relaxed three bowed paths for it, and r²SCAN ran the lowest that went another way, if that was about as low. Other neighbours' hops, and the vacancy's way back round the guest, weren't tried.", "definitions": "The substitution energy is that of exchanging a host atom for the guest, with both elements as reservoirs. It and the binding count from any lower state to which the host relaxed once its atom was put back (host_settled_by_eV). A vacancy's formation energy is against its own element too. The binding is positive where the guest makes the vacancy cheaper to form. The barrier is the path's top over its start. The activation over the host's own atom is the guest's barrier, less that atom's on the same hop and less the binding. An element's reference is its crystal, relaxed in each functional: body-centred cubic Mo; hexagonal close-packed Ru; body-centred cubic Ta. A rate is (kT/h) exp(−barrier/kT), with that prefactor assumed, for a guest that is already at the start. It ignores the hop back, and so is no rate of diffusion. Neighbours lie within 0.45 Å of the sum of the two covalent radii. Charges and volumes are Bader's, and are null where the program warned of unstable basins at or beside the guest, and for Be, whose charges proved erratic. Moments are Hirshfeld's, and in a host that is otherwise no magnet a small one on the cell alone may be an artefact. atoms_near lists those within 3.6 Å of the guest, by their x, y and z from it in Å. band is at the one k-point, and gives each image's distance of the guest from its start in Å, and its energy in eV. Of the other bands, an unfinished one was usually stopped as too high, so its top is no saddle, and one to no well ends under 0.05 eV below its top. band's_warnings are the program's own codes. estimated_change_at_a_relaxed_volume_eV comes from the pressures and the bulk modulus, and isn't included in any value.", "lab_check": "This missed its check. In 14 cases in glasses of metals alone, changes between guests in the main method's mean activation over the host's own atom were set against those in measured activation energies of diffusion (Hahn et al., 1987; Dörner and Mehrer, 1991; Sharma et al., 1994; Faupel et al., 2003). They were off by a mean of 0.28 eV, or 99% of their measured size, and 3 of the 6 over 0.3 eV had the right sign. No barrier, binding, substitution energy or vacancy's energy was checked by itself.", "known_errors": "Sites differ, and one guest's barriers in one host scatter by a median 60% of their mean. A missed path leaves a barrier too high. Twice as many bowed paths from another seed moved 48 barriers by a mean of 0.000 eV (0.0% of their mean size). Going from the one k-point to the mesh moved 1309 barriers of voids and vacancies by a mean of 0.05 eV (5% of their mean size), and a 3×3×3 mesh then moved 16 voids' barriers by a mean of 0.02 eV (1% of their mean size). VASP's r²SCAN, on the same structures, differed from 23 barriers by a mean of 0.005 eV (0.5% of their mean size). The test of a top's order left 13 voids' barriers unchanged, 12 of them in metallic glasses. Three more, in trial cells of nitrides, gave no comparison, as the repeat found a lower start. No larger cell was tried.", "the_host": {"cells": "3 periodic cells with no surface, chosen from four or five for a low energy and no strong Bragg peak, though so small a cell can be partly ordered or demixed. Learned potentials quenched them from the melt (NEP89, under 1 GPa, at about 9 K/ps; PET-MAD-S 1.6 at about 60 and 70 K/ps). The learned PET-MAD-S 1.6 annealed each briefly and kept whichever of 550 or more local disturbances, swaps of unlike atoms among them, lowered it, and r²SCAN relaxed it to about zero stress. Such a glass can still settle further, and a deposited film can be more porous, less pure or crystalline.", "atoms_in_a_cell": {"Ru": 50, "Ta": 50}, "in_r²SCAN_without_spin": {"density_g_cm3": 14.5, "one_cell's_rough_bulk_modulus_GPa": 250, "states_at_the_Fermi_level_per_eV_and_atom": 0.72, "mean_Bader_charges_e": {"Ru": -1.0, "Ta": 1.0}}}, "over_the_hops": {"on_Ru_sites": {"substitution_energy_eV": {"count": 2, "mean": {"r²SCAN": 0.71, "PBEsol": 0.66, "RPBE": 0.63}, "r²SCAN's_range": [0.68, 0.74], "r²SCAN's_standard_error": 0.03, "methods'_agreement_beyond_0.05_eV": {"on_each_member's_sign": {"agree": 2, "disagree": 0}, "on_each_pair's_order": {"agree": 1, "disagree": 0}}}, "binding_to_the_vacancy_eV": {"count": 1, "mean": {"r²SCAN": -0.16, "PBEsol": -0.1, "RPBE": -0.13}, "methods'_agreement_beyond_0.05_eV": {"on_each_member's_sign": {"agree": 1, "disagree": 0}}}, "barrier_eV": {"count": 2, "mean": {"r²SCAN": 0.46, "PBEsol": 0.4, "RPBE": 0.4}, "r²SCAN's_range": [0.11, 0.8], "r²SCAN's_standard_error": 0.34, "methods'_agreement_beyond_0.05_eV": {"on_each_member's_sign": {"agree": 2, "disagree": 0}, "on_each_pair's_order": {"agree": 1, "disagree": 0}}}, "activation_over_the_host's_own_atom_eV": {"count": 1, "mean": {"r²SCAN": -0.24, "PBEsol": -0.26, "RPBE": -0.18}, "methods'_agreement_beyond_0.05_eV": {"on_each_member's_sign": {"agree": 1, "disagree": 0}}}}, "on_Ta_sites": {"substitution_energy_eV": {"count": 2, "mean": {"r²SCAN": 0.54, "PBEsol": 0.51, "RPBE": 0.5}, "r²SCAN's_range": [0.17, 0.91], "r²SCAN's_standard_error": 0.37, "methods'_agreement_beyond_0.05_eV": {"on_each_member's_sign": {"agree": 2, "disagree": 0}, "on_each_pair's_order": {"agree": 1, "disagree": 0}}}, "binding_to_the_vacancy_eV": {"count": 2, "mean": {"r²SCAN": -0.07, "PBEsol": -0.02, "RPBE": -0.06}, "r²SCAN's_range": [-0.13, -0.01], "r²SCAN's_standard_error": 0.06, "methods'_agreement_beyond_0.05_eV": {"on_each_member's_sign": {"agree": 0, "disagree": 0, "too_close_to_tell": 2}, "on_each_pair's_order": {"agree": 0, "disagree": 0, "too_close_to_tell": 1}}}, "barrier_eV": {"count": 2, "mean": {"r²SCAN": 1.08, "PBEsol": 1.01, "RPBE": 1.01}, "r²SCAN's_range": [0.98, 1.18], "r²SCAN's_standard_error": 0.1, "methods'_agreement_beyond_0.05_eV": {"on_each_member's_sign": {"agree": 2, "disagree": 0}, "on_each_pair's_order": {"agree": 1, "disagree": 0}}}, "activation_over_the_host's_own_atom_eV": {"count": 2, "mean": {"r²SCAN": 0.32, "PBEsol": 0.29, "RPBE": 0.3}, "r²SCAN's_range": [0.01], "r²SCAN's_standard_error": 0.3, "methods'_agreement_beyond_0.05_eV": {"on_each_member's_sign": {"agree": 1, "disagree": 0, "too_close_to_tell": 1}, "on_each_pair's_order": {"agree": 1, "disagree": 0}}}}}, "hops": [{"hop": 1, "cell": 1, "between_sites_of": "Ru", "no_binding": "The guest's places with and without the vacancy are 1.0 Å apart, so the difference between two sites might count as binding.", "barrier_eV": {"r²SCAN": 0.11, "PBEsol": 0.08, "RPBE": 0.06}, "end_over_start_eV": {"r²SCAN": -0.94, "PBEsol": -1.08, "RPBE": -0.95}, "substitution_energy_eV": {"r²SCAN": 0.74, "PBEsol": 0.69, "RPBE": 0.66}, "barrier_of_the_host's_own_atom_eV": {"r²SCAN": 0.21, "PBEsol": 0.24, "RPBE": 0.19}, "vacancy's_formation_energy_with_no_guest_eV": {"r²SCAN": 2.15, "PBEsol": 2.3, "RPBE": 2.03}, "log10_of_the_hop's_rate_per_s": {"100 °C": {"r²SCAN": 11.3, "PBEsol": 11.8, "RPBE": 12.1, "spread": 0.8}, "400 °C": {"r²SCAN": 12.3, "PBEsol": 12.6, "RPBE": 12.7, "spread": 0.4}}, "in_r²SCAN": {"with_no_vacancy": {"distance_from_the_site_Å": 0.2, "neighbours": {"Ru": {"count": 6, "shortest_Å": 2.55, "mean_Å": 2.74}, "Ta": {"count": 6, "shortest_Å": 2.67, "mean_Å": 2.86}}, "charge_e": 0.14, "volume_Å³": 14.9, "moment_μB": 0.0}, "at_the_start": {"neighbours": {"Ru": {"count": 6, "shortest_Å": 2.49, "mean_Å": 3.11}, "Ta": {"count": 8, "shortest_Å": 2.49, "mean_Å": 3.03}}, "charge_e": -0.12, "volume_Å³": 18.0, "moment_μB": 0.0, "atoms_near": "Ta 0.68 1.97 1.36; Ru -1.56 -1.83 -0.65; Ta 2.14 1.09 -1.36; Ta -2.27 0.30 1.56; Ta 0.47 -1.37 -2.45; Ta 1.84 -1.02 2.16; Ru 2.56 -1.56 -0.56; Ru -0.77 -2.31 1.92; Ru 0.47 3.03 -1.15; Ru -0.19 0.06 3.33; Ta -0.28 1.54 -2.96; Ta 0.54 -3.32 0.02; Ru 3.14 0.94 0.98; Ru -1.56 3.11 0.67"}, "at_the_top": {"neighbours": {"Ru": {"count": 4, "shortest_Å": 2.39, "mean_Å": 3.03}, "Ta": {"count": 7, "shortest_Å": 2.59, "mean_Å": 2.94}}, "charge_e": -0.2, "volume_Å³": 18.6, "moment_μB": 0.0}, "moving_most_across_the_top": "the guest", "at_the_end": {"neighbours": {"Ru": {"count": 6, "shortest_Å": 2.64, "mean_Å": 2.99}, "Ta": {"count": 7, "shortest_Å": 2.61, "mean_Å": 2.95}}, "charge_e": -0.13, "volume_Å³": 17.3, "moment_μB": 0.0}, "jump_Å": 1.75, "neighbours_left_behind": 6, "other_atoms_that_moved_over_1_Å": [], "band": [[0.0, 0.0], [0.3, 0.05], [0.7, 0.18], [1.1, -0.23], [1.5, -0.6], [1.7, -0.74], [1.8, -0.86]], "moved_with_spin": false, "rise_in_the_cell's_pressure_from_start_to_top_GPa": 0.0, "estimated_change_at_a_relaxed_volume_eV": {"barrier": 0.0}}}, {"hop": 2, "cell": 1, "between_sites_of": "Ta", "barrier_eV": {"r²SCAN": 0.98, "PBEsol": 0.95, "RPBE": 0.92}, "end_over_start_eV": {"r²SCAN": -0.33, "PBEsol": -0.26, "RPBE": -0.3}, "substitution_energy_eV": {"r²SCAN": 0.17, "PBEsol": 0.19, "RPBE": 0.16}, "binding_to_the_vacancy_eV": {"r²SCAN": -0.13, "PBEsol": -0.01, "RPBE": -0.11}, "activation_over_the_host's_own_atom_eV": {"PBEsol": 0.49, "RPBE": 0.55}, "barrier_of_the_host's_own_atom_eV": {"r²SCAN": 0.49, "PBEsol": 0.47, "RPBE": 0.48}, "vacancy's_formation_energy_with_no_guest_eV": {"r²SCAN": 2.5, "PBEsol": 2.61, "RPBE": 2.3}, "log10_of_the_hop's_rate_per_s": {"100 °C": {"r²SCAN": -0.3, "PBEsol": 0.1, "RPBE": 0.5, "spread": 0.8}, "400 °C": {"r²SCAN": 5.8, "PBEsol": 6.1, "RPBE": 6.3, "spread": 0.5}}, "in_r²SCAN": {"with_no_vacancy": {"distance_from_the_site_Å": 0.1, "neighbours": {"Ru": {"count": 7, "shortest_Å": 2.76, "mean_Å": 2.98}, "Ta": {"count": 7, "shortest_Å": 2.54, "mean_Å": 2.93}}, "charge_e": 0.06, "volume_Å³": 16.1, "moment_μB": 0.0}, "at_the_start": {"neighbours": {"Ru": {"count": 8, "shortest_Å": 2.78, "mean_Å": 2.97}, "Ta": {"count": 6, "shortest_Å": 2.53, "mean_Å": 2.97}}, "charge_e": 0.24, "volume_Å³": 16.2, "moment_μB": 0.0, "atoms_near": "Ta -1.47 0.73 1.93; Ta 1.33 -0.58 -2.20; Ru 0.36 -1.47 2.33; Ru -2.01 1.88 -0.52; Ru -2.78 -0.67 -0.02; Ru 1.23 -2.57 -0.37; Ru 2.12 1.99 -0.10; Ta -1.20 -2.69 0.75; Ta 0.14 2.22 -2.20; Ru 3.09 -0.39 -0.33; Ta -0.04 3.11 0.56; Ru -1.14 -2.22 -1.99; Ru 1.02 1.77 2.53; Ta -1.81 0.06 -2.78"}, "at_the_top": {"neighbours": {"Ru": {"count": 6, "shortest_Å": 2.34, "mean_Å": 2.73}, "Ta": {"count": 6, "shortest_Å": 2.79, "mean_Å": 3.29}}, "charge_e": 0.49, "volume_Å³": 16.9, "moment_μB": 0.0, "atoms_near": "Ru -0.75 -1.74 1.39; Ru -0.13 2.09 1.46; Ru 2.05 -0.26 -1.65; Ru 0.93 2.16 -1.33; Ta -2.65 0.67 0.54; Ru 0.01 -2.42 -1.51; Ta -0.06 -0.43 -3.22; Ta 2.24 -2.36 0.04; Ru 3.01 1.17 0.46; Ta -1.02 0.38 3.19; Ta -1.23 3.19 -0.61; Ta -2.41 -2.59 -0.51"}, "moving_most_across_the_top": "the guest", "at_the_end": {"neighbours": {"Ru": {"count": 8, "shortest_Å": 2.42, "mean_Å": 2.87}, "Ta": {"count": 5, "shortest_Å": 2.81, "mean_Å": 3.14}}, "charge_e": 0.49, "volume_Å³": 15.8, "moment_μB": 0.0}, "jump_Å": 2.83, "neighbours_left_behind": 8, "other_atoms_that_moved_over_1_Å": [], "band": [[0.0, 0.0], [0.2, 0.07], [0.6, 0.55], [1.0, 0.74], [1.3, 0.89], [1.7, 1.0], [2.2, 0.83], [2.7, -0.13], [2.8, -0.31]], "moved_with_spin": false, "rise_in_the_cell's_pressure_from_start_to_top_GPa": 0.38, "estimated_change_at_a_relaxed_volume_eV": {"barrier": 0.03}}}, {"hop": 3, "cell": 2, "between_sites_of": "Ru", "barrier_eV": {"r²SCAN": 0.8, "PBEsol": 0.72, "RPBE": 0.73}, "end_over_start_eV": {"r²SCAN": -0.01, "PBEsol": 0.05, "RPBE": 0.06}, "substitution_energy_eV": {"r²SCAN": 0.68, "RPBE": 0.61}, "binding_to_the_vacancy_eV": {"r²SCAN": -0.16, "PBEsol": -0.1, "RPBE": -0.13}, "activation_over_the_host's_own_atom_eV": {"r²SCAN": -0.24, "PBEsol": -0.26, "RPBE": -0.18}, "barrier_of_the_host's_own_atom_eV": {"r²SCAN": 1.19, "PBEsol": 1.08, "RPBE": 1.04}, "vacancy's_formation_energy_with_no_guest_eV": {"r²SCAN": 2.29, "PBEsol": 2.21, "RPBE": 2.06}, "log10_of_the_hop's_rate_per_s": {"100 °C": {"r²SCAN": 2.1, "PBEsol": 3.2, "RPBE": 3.0, "spread": 1.1}, "400 °C": {"r²SCAN": 7.2, "PBEsol": 7.8, "RPBE": 7.6, "spread": 0.6}}, "in_r²SCAN": {"with_no_vacancy": {"distance_from_the_site_Å": 0.2, "neighbours": {"Ru": {"count": 5, "shortest_Å": 2.46, "mean_Å": 2.74}, "Ta": {"count": 8, "shortest_Å": 2.67, "mean_Å": 3.0}}, "charge_e": 0.02, "volume_Å³": 15.8, "moment_μB": 0.0}, "at_the_start": {"neighbours": {"Ru": {"count": 4, "shortest_Å": 2.51, "mean_Å": 2.75}, "Ta": {"count": 8, "shortest_Å": 2.68, "mean_Å": 2.98}}, "charge_e": -0.11, "volume_Å³": 17.3, "moment_μB": 0.0, "atoms_near": "Ru -0.08 0.11 2.51; Ta 2.41 1.03 0.55; Ta -2.52 -0.95 -0.58; Ru -0.75 -0.91 -2.51; Ru 1.81 -1.72 1.29; Ta 0.16 2.80 -0.46; Ta -2.12 1.64 1.05; Ru -1.92 1.48 -1.58; Ta 0.54 -2.69 -1.02; Ta -0.90 -2.49 1.53; Ta 0.97 1.13 -2.74"}, "at_the_top": {"neighbours": {"Ru": {"count": 4, "shortest_Å": 2.51, "mean_Å": 2.85}, "Ta": {"count": 8, "shortest_Å": 2.56, "mean_Å": 3.13}}, "charge_e": 0.05, "volume_Å³": 18.0, "moment_μB": 0.0, "atoms_near": "Ru 0.52 -1.38 2.03; Ta 1.23 1.60 1.58; Ta -0.79 -2.55 -0.48; Ta -0.44 1.62 -2.26; Ru -2.09 -0.44 -1.87; Ru -1.33 0.62 2.47; Ta 2.06 -2.22 -0.55; Ru 1.53 2.63 -0.89; Ta -1.11 3.02 0.31; Ta 3.29 0.40 -0.86; Ta 2.96 -0.72 1.79"}, "moving_most_across_the_top": "the guest", "at_the_end": {"neighbours": {"Ru": {"count": 5, "shortest_Å": 2.91, "mean_Å": 3.02}, "Ta": {"count": 8, "shortest_Å": 2.58, "mean_Å": 2.92}}, "charge_e": -0.19, "volume_Å³": 17.7, "moment_μB": 0.0}, "jump_Å": 2.88, "neighbours_left_behind": 7, "other_atoms_that_moved_over_1_Å": [], "band": [[0.0, 0.0], [0.2, 0.08], [0.7, 0.29], [1.0, 0.41], [1.6], [2.2, 0.45], [2.7, 0.13], [2.9, -0.14], [2.9, -0.16], [2.9, -0.24], [2.9, -0.29]], "moved_with_spin": false, "rise_in_the_cell's_pressure_from_start_to_top_GPa": -0.29, "estimated_change_at_a_relaxed_volume_eV": {"barrier": -0.01}}}, {"hop": 4, "cell": 3, "between_sites_of": "Ta", "barrier_eV": {"r²SCAN": 1.18, "PBEsol": 1.07, "RPBE": 1.1}, "end_over_start_eV": {"r²SCAN": -0.47, "PBEsol": -0.64, "RPBE": -0.43}, "substitution_energy_eV": {"r²SCAN": 0.91, "PBEsol": 0.83, "RPBE": 0.84}, "binding_to_the_vacancy_eV": {"r²SCAN": -0.01, "PBEsol": -0.02, "RPBE": -0.02}, "activation_over_the_host's_own_atom_eV": {"r²SCAN": 0.01, "PBEsol": 0.08, "RPBE": 0.05}, "barrier_of_the_host's_own_atom_eV": {"r²SCAN": 1.18, "PBEsol": 1.02, "RPBE": 1.07}, "vacancy's_formation_energy_with_no_guest_eV": {"r²SCAN": 3.33, "PBEsol": 3.53, "RPBE": 3.11}, "log10_of_the_hop's_rate_per_s": {"100 °C": {"r²SCAN": -3.1, "PBEsol": -1.6, "RPBE": -2.0, "spread": 1.5}, "400 °C": {"r²SCAN": 4.3, "PBEsol": 5.1, "RPBE": 4.9, "spread": 0.8}}, "in_r²SCAN": {"with_no_vacancy": {"distance_from_the_site_Å": 0.0, "neighbours": {"Ru": {"count": 9, "shortest_Å": 2.62, "mean_Å": 2.87}, "Ta": {"count": 6, "shortest_Å": 2.79, "mean_Å": 3.18}}, "charge_e": 0.57, "volume_Å³": 15.0, "moment_μB": 0.0}, "at_the_start": {"neighbours": {"Ru": {"count": 9, "shortest_Å": 2.6, "mean_Å": 2.87}, "Ta": {"count": 5, "shortest_Å": 2.78, "mean_Å": 3.16}}, "charge_e": 0.55, "volume_Å³": 15.5, "moment_μB": 0.0, "atoms_near": "Ru -2.44 0.06 0.90; Ru -1.86 -0.93 -1.61; Ru 1.20 0.36 -2.34; Ru -1.25 2.38 0.09; Ta 1.61 -0.21 2.26; Ru 1.07 -2.49 1.00; Ru 0.91 -2.18 -1.72; Ru -0.80 1.25 2.61; Ru 2.84 1.33 0.02; Ta -1.30 1.49 -2.47; Ta 2.95 -1.14 -0.44; Ta 1.06 2.62 1.69; Ru -1.24 -1.65 2.62; Ta 1.21 2.86 -1.37"}, "at_the_top": {"neighbours": {"Ru": {"count": 6, "shortest_Å": 2.44, "mean_Å": 2.6}, "Ta": {"count": 4, "shortest_Å": 3.01, "mean_Å": 3.31}}, "charge_e": 0.57, "volume_Å³": 16.4, "moment_μB": 0.0, "atoms_near": "Ru 2.03 -1.12 0.75; Ru -1.74 1.62 0.66; Ru -0.56 -0.11 2.40; Ru -1.17 0.74 -2.06; Ru 1.72 -0.64 -2.02; Ta 2.10 1.37 1.67; Ru 1.48 1.99 -1.74; Ta 1.21 -3.01 -0.83; Ta -0.26 -1.81 -2.87; Ta -3.38 0.16 -0.76"}, "moving_most_across_the_top": "the guest", "at_the_end": {"neighbours": {"Ru": {"count": 10, "shortest_Å": 2.49, "mean_Å": 2.93}, "Ta": {"count": 5, "shortest_Å": 2.91, "mean_Å": 3.17}}, "volume_Å³": 15.3, "moment_μB": 0.0}, "jump_Å": 3.18, "neighbours_left_behind": 9, "other_atoms_that_moved_over_1_Å": [], "band": [[0.0, 0.0], [0.2, 0.11], [0.5, 0.26], [0.8, 0.49], [1.2, 1.05], [1.8], [2.7, 0.16], [3.2, -0.43]], "moved_with_spin": false, "rise_in_the_cell's_pressure_from_start_to_top_GPa": -0.33, "estimated_change_at_a_relaxed_volume_eV": {"barrier": -0.02}}}], "run_times": ["r²SCAN relaxations and elastic bands in our DFT code, for a hop into a vacancy, 8 runs (99 atoms): 32 to 94 s each on one H200.", "searches for lower electronic states, and single points in r²SCAN, PBEsol and RPBE, in our DFT code, 15 runs (99 to 100 atoms): 46 to 170 s each on one H200.", "a search for paths on the learned potential PET-MAD-S 1.6, 4 runs (99 atoms): 394 to 672 s each on 4 vCPUs (AMD EPYC, Intel Xeon).", "r²SCAN relaxations in our DFT code, of a guest on the host's site, 4 runs (100 atoms): 275 to 409 s each on 8 vCPUs (AMD EPYC, Intel Xeon).", "r²SCAN relaxation of an element's crystal in our DFT code, 3 runs (1 to 2 atoms): 9 to 12 s each on 8 vCPUs (AMD EPYC).", "PBEsol relaxation of an element's crystal in our DFT code, 3 runs (1 to 2 atoms): 7 to 9 s each on 8 vCPUs (AMD EPYC).", "RPBE relaxation of an element's crystal in our DFT code, 3 runs (1 to 2 atoms): 6 to 9 s each on 8 vCPUs (AMD EPYC)."]}